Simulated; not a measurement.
{"series": "Guests on O's site in Al2O3 (R-3c)", "what_changes": "the guest", "about": "These values are gathered from the members' own records, and the series may have further members that aren't given here. A pair of members is compared in the methods that have both. The methods disagree on it if two put it in opposite orders, each by more than any stated margin, and it's otherwise too close to tell if one is within that margin. Signs are counted likewise. A percentage is null where the mean size is within the margin. Agreement between methods doesn't show that they're right.", "quantities": [{"quantity": "the donor level, at which it stops being positive, in eV below the conduction-band bottom", "methods_and_checks": ["Each member is one guest atom in a supercell at one k-point, corrected for the cell's size, and usually by a larger cell in r²SCAN, which in narrow gaps has four. With VASP its structures were searched for in PBEsol and relaxed in r²SCAN, with rVV10 where that is named. The hybrids HSE06 and DD-RSH-CAM, in our DFT code, start mainly from those and from each other's, and r²SCAN's levels are set against HSE06's band edges, so the three aren't independent. Spin–orbit coupling is left out. Where an element has several sites, members may be on different ones. A value that isn't settled is left out, and the members' own records have further doubts. On 104 measured levels r²SCAN was 14% of the gap off on average, which passed our mark. It missed on 3d metals on a site and in Ge. On 105 measured levels HSE06 was 13% of the gap off on average, which passed our mark. It missed on 3d metals on a site, on interstitials and in Ge. On 98 measured levels DD-RSH-CAM was 16% of the gap off on average, which passed our mark. It missed on 3d metals on a site, on interstitials, in Ge, on single acceptors, on interstitial hydrogen and on 3d metals. The tests of the method as it's run here weren't blind: the calculation, and our rules for which values count, were refined after results on those cases had been seen, though nothing was fitted to them. In earlier blind tests against measurement, all three passed our mark on hydrogen and missed it on single donors, and r²SCAN passed it on 3d metals and missed it on single acceptors. A level in the gap is never negative, so the tally of signs says nothing here."], "members": [{"member": "H", "note": "It is (+1/−1) in HSE06.", "r²SCAN": 1.07, "HSE06": 1.13}, {"member": "B", "r²SCAN": 3.5, "HSE06": 3.32, "DD-RSH-CAM": 3.89}, {"member": "C", "note": "It is (+4/0) in each method.", "r²SCAN": 5.36, "HSE06": 5.27, "DD-RSH-CAM": 5.81}, {"member": "N", "note": "It isn't settled in HSE06 and DD-RSH-CAM.", "r²SCAN": 6.71}, {"member": "F", "note": "It is (+1/−1) in r²SCAN. It isn't settled in HSE06 and DD-RSH-CAM.", "r²SCAN": 0.44}, {"member": "Si", "r²SCAN": 3.06, "HSE06": 3.25, "DD-RSH-CAM": 3.8}, {"member": "P", "note": "It was also given starting structures that our other runs suggested, which other members may have lacked.", "r²SCAN": 4.55, "HSE06": 4.47, "DD-RSH-CAM": 5.02}, {"member": "S", "note": "It is (+4/0) in each method.", "r²SCAN": 6.08, "HSE06": 6.08, "DD-RSH-CAM": 6.64}, {"member": "Cl", "note": "It is (+1/−1) in DD-RSH-CAM. It isn't settled in r²SCAN and HSE06.", "DD-RSH-CAM": 0.91}, {"member": "As", "note": "It was also given starting structures that our other runs suggested, which other members may have lacked.", "r²SCAN": 4.33, "HSE06": 4.29, "DD-RSH-CAM": 4.77}, {"member": "Se", "note": "It isn't settled in HSE06 and DD-RSH-CAM.", "r²SCAN": 5.57}, {"member": "Br", "note": "It is (+1/−1) in HSE06 and DD-RSH-CAM. It isn't settled in r²SCAN. It was also given starting structures that our other runs suggested, which other members may have lacked.", "HSE06": 0.52, "DD-RSH-CAM": 1.07}]}, {"quantity": "the acceptor level, at which it turns negative, in eV above the valence-band top", "methods_and_checks": ["Each member is one guest atom in a supercell at one k-point, corrected for the cell's size, and usually by a larger cell in r²SCAN, which in narrow gaps has four. With VASP its structures were searched for in PBEsol and relaxed in r²SCAN, with rVV10 where that is named. The hybrids HSE06 and DD-RSH-CAM, in our DFT code, start mainly from those and from each other's, and r²SCAN's levels are set against HSE06's band edges, so the three aren't independent. Spin–orbit coupling is left out. Where an element has several sites, members may be on different ones. A value that isn't settled is left out, and the members' own records have further doubts. On 104 measured levels r²SCAN was 14% of the gap off on average, which passed our mark. It missed on 3d metals on a site and in Ge. On 105 measured levels HSE06 was 13% of the gap off on average, which passed our mark. It missed on 3d metals on a site, on interstitials and in Ge. On 98 measured levels DD-RSH-CAM was 16% of the gap off on average, which passed our mark. It missed on 3d metals on a site, on interstitials, in Ge, on single acceptors, on interstitial hydrogen and on 3d metals. The tests of the method as it's run here weren't blind: the calculation, and our rules for which values count, were refined after results on those cases had been seen, though nothing was fitted to them. In earlier blind tests against measurement, all three passed our mark on hydrogen and missed it on single donors, and r²SCAN passed it on 3d metals and missed it on single acceptors. A level in the gap is never negative, so the tally of signs says nothing here."], "members": [{"member": "H", "note": "It is (+1/−1) in HSE06.", "r²SCAN": 7.16, "HSE06": 6.99, "DD-RSH-CAM": 8.43}, {"member": "B", "r²SCAN": 5.14, "HSE06": 4.9, "DD-RSH-CAM": 6.21}, {"member": "C", "r²SCAN": 3.93, "HSE06": 3.75, "DD-RSH-CAM": 5.11}, {"member": "N", "r²SCAN": 3.15, "HSE06": 2.94, "DD-RSH-CAM": 4.37}, {"member": "F", "note": "It is (+1/−1) in r²SCAN. It isn't settled in HSE06 and DD-RSH-CAM.", "r²SCAN": 7.67}, {"member": "Si", "r²SCAN": 5.62, "HSE06": 5.64, "DD-RSH-CAM": 6.97}, {"member": "P", "note": "It was also given starting structures that our other runs suggested, which other members may have lacked.", "r²SCAN": 4.6, "HSE06": 4.38, "DD-RSH-CAM": 5.63}, {"member": "S", "note": "None was found in HSE06. None is counted, though there may be one, in r²SCAN and DD-RSH-CAM."}, {"member": "Cl", "note": "It is (+1/−1) in DD-RSH-CAM. None is counted, though there may be one, in r²SCAN. It isn't settled in HSE06.", "DD-RSH-CAM": 9.08}, {"member": "As", "note": "It was also given starting structures that our other runs suggested, which other members may have lacked.", "r²SCAN": 4.83, "HSE06": 4.62, "DD-RSH-CAM": 5.87}, {"member": "Br", "note": "It is (+1/−1) in HSE06 and DD-RSH-CAM. None is counted, though there may be one, in r²SCAN. It was also given starting structures that our other runs suggested, which other members may have lacked.", "HSE06": 7.6, "DD-RSH-CAM": 8.92}], "agreement": {"margin": 0.05, "all methods": {"on_each_member's_sign": {"agree": 8, "disagree": 0}, "on_each_pair's_order": {"agree": 28, "disagree": 0}}, "r²SCAN against DD-RSH-CAM": {"on_each_member's_sign": {"agree": 7, "disagree": 0}, "on_each_pair's_order": {"agree": 21, "disagree": 0}, "mean_difference": -1.17, "mean_absolute_difference_as_percent_of_the_mean_size": 19.2, "mean_absolute_difference_in_changes_between_members_as_percent_of_their_mean_size": 9.5}, "HSE06 against DD-RSH-CAM": {"on_each_member's_sign": {"agree": 8, "disagree": 0}, "on_each_pair's_order": {"agree": 28, "disagree": 0}, "mean_difference": -1.34, "mean_absolute_difference_as_percent_of_the_mean_size": 20.8, "mean_absolute_difference_in_changes_between_members_as_percent_of_their_mean_size": 4.5}}}, {"quantity": "formation energy from the elements at 0 K, with the Fermi level in mid-gap, in eV", "methods_and_checks": ["The guest comes from its element at 0 K, and any atom that it replaces returns to its own, so no compound limits their chemical potentials. The Fermi level is in the middle of HSE06's gap, and each method has its own lowest charge there. The elements have r²SCAN's structures and magnetic orders in each method, but for weak moments and moves worth under 0.05 eV, and any change that r²SCAN found in a larger supercell is added in each. Unless it's noted otherwise, the r²SCAN and rev-vdW-DF2 values are VASP's, shifted by our DFT code's difference from it on single points in r²SCAN. The HSE06 value comes from the same code and supercells as its levels, with no dispersion forces. The rev-vdW-DF2 value comes from single points in VASP on r²SCAN's structures and spins, at each charge within 0.5 eV of the lowest in r²SCAN. HSE06's and rev-vdW-DF2's formation energies haven't been checked against measurements."], "members": [{"member": "H", "r²SCAN": 5.59, "HSE06": 5.44, "rev-vdW-DF2": 5.48}, {"member": "B", "note": "The charge in mid-gap is +2 in r²SCAN, +3 in HSE06, +3 in rev-vdW-DF2.", "r²SCAN": 10.68, "HSE06": 10.55, "rev-vdW-DF2": 10.56}, {"member": "C", "r²SCAN": 9.78, "HSE06": 9.57, "rev-vdW-DF2": 9.73}, {"member": "N", "r²SCAN": 4.69, "HSE06": 4.55, "rev-vdW-DF2": 4.58}, {"member": "F", "r²SCAN": 0.54, "HSE06": 0.61, "rev-vdW-DF2": 0.7}, {"member": "Si", "note": "The shift of VASP's values is 0.26 eV downwards.", "r²SCAN": 11.88, "HSE06": 11.75, "rev-vdW-DF2": 11.75}, {"member": "P", "note": "It was also given starting structures that our other runs suggested, which other members may have lacked.", "r²SCAN": 11.18, "HSE06": 10.86, "rev-vdW-DF2": 11.13}, {"member": "S", "r²SCAN": 7.03, "HSE06": 6.72, "rev-vdW-DF2": 7.02}, {"member": "Cl", "r²SCAN": 6.24, "HSE06": 6.2, "rev-vdW-DF2": 6.21}, {"member": "As", "note": "It was also given starting structures that our other runs suggested, which other members may have lacked.", "r²SCAN": 12.64, "HSE06": 12.33, "rev-vdW-DF2": 12.63}, {"member": "Se", "r²SCAN": 9.56, "HSE06": 9.18, "rev-vdW-DF2": 9.63}, {"member": "Br", "note": "It was also given starting structures that our other runs suggested, which other members may have lacked.", "r²SCAN": 9.15, "HSE06": 8.88, "rev-vdW-DF2": 9.19}], "agreement": {"margin": 0.1, "all methods": {"on_each_member's_sign": {"agree": 12, "disagree": 0}, "on_each_pair's_order": {"agree": 65, "disagree": 0, "too_close_to_tell": 1}}, "HSE06 against r²SCAN": {"on_each_member's_sign": {"agree": 12, "disagree": 0}, "on_each_pair's_order": {"agree": 66, "disagree": 0}, "mean_difference": -0.193, "mean_absolute_difference_as_percent_of_the_mean_size": 2.5, "mean_absolute_difference_in_changes_between_members_as_percent_of_their_mean_size": 3.8}, "rev-vdW-DF2 against r²SCAN": {"on_each_member's_sign": {"agree": 12, "disagree": 0}, "on_each_pair's_order": {"agree": 65, "disagree": 0, "too_close_to_tell": 1}, "mean_difference": -0.0292, "mean_absolute_difference_as_percent_of_the_mean_size": 0.9, "mean_absolute_difference_in_changes_between_members_as_percent_of_their_mean_size": 2.5}}}, {"quantity": "its charge with the Fermi level in mid-gap", "methods_and_checks": ["Each member is one guest atom in a supercell at one k-point, corrected for the cell's size, and usually by a larger cell in r²SCAN, which in narrow gaps has four. With VASP its structures were searched for in PBEsol and relaxed in r²SCAN, with rVV10 where that is named. The hybrids HSE06 and DD-RSH-CAM, in our DFT code, start mainly from those and from each other's, and r²SCAN's levels are set against HSE06's band edges, so the three aren't independent. Spin–orbit coupling is left out. Where an element has several sites, members may be on different ones. A value that isn't settled is left out, and the members' own records have further doubts. On 104 measured levels r²SCAN was 14% of the gap off on average, which passed our mark. It missed on 3d metals on a site and in Ge. On 105 measured levels HSE06 was 13% of the gap off on average, which passed our mark. It missed on 3d metals on a site, on interstitials and in Ge. On 98 measured levels DD-RSH-CAM was 16% of the gap off on average, which passed our mark. It missed on 3d metals on a site, on interstitials, in Ge, on single acceptors, on interstitial hydrogen and on 3d metals. The tests of the method as it's run here weren't blind: the calculation, and our rules for which values count, were refined after results on those cases had been seen, though nothing was fitted to them. In earlier blind tests against measurement, all three passed our mark on hydrogen and missed it on single donors, and r²SCAN passed it on 3d metals and missed it on single acceptors. In the tallies, a charge of 0 or two equal charges count as too close to tell."], "members": [{"member": "H", "r²SCAN": 1.0, "HSE06": 1.0, "DD-RSH-CAM": 1.0}, {"member": "B", "r²SCAN": 2.0, "HSE06": 3.0, "DD-RSH-CAM": 3.0}, {"member": "C", "r²SCAN": -1.0, "HSE06": -1.0, "DD-RSH-CAM": 0.0}, {"member": "N", "r²SCAN": -1.0, "HSE06": -1.0}, {"member": "F", "r²SCAN": 1.0, "HSE06": 1.0, "DD-RSH-CAM": 1.0}, {"member": "Si", "r²SCAN": 4.0, "HSE06": 4.0, "DD-RSH-CAM": 4.0}, {"member": "P", "note": "It was also given starting structures that our other runs suggested, which other members may have lacked.", "r²SCAN": 0.0, "HSE06": 0.0, "DD-RSH-CAM": 0.0}, {"member": "S", "r²SCAN": 0.0, "HSE06": 0.0, "DD-RSH-CAM": 0.0}, {"member": "Cl", "r²SCAN": 1.0, "HSE06": 1.0, "DD-RSH-CAM": 1.0}, {"member": "As", "note": "It was also given starting structures that our other runs suggested, which other members may have lacked.", "r²SCAN": 0.0, "HSE06": 0.0, "DD-RSH-CAM": 1.0}, {"member": "Se", "r²SCAN": 0.0, "HSE06": 0.0, "DD-RSH-CAM": 0.0}, {"member": "Br", "note": "It was also given starting structures that our other runs suggested, which other members may have lacked.", "r²SCAN": 1.0, "HSE06": 1.0, "DD-RSH-CAM": 1.0}], "agreement": {"all methods": {"on_each_member's_sign": {"agree": 7, "disagree": 0, "too_close_to_tell": 5}, "on_each_pair's_order": {"agree": 46, "disagree": 0, "too_close_to_tell": 20}}, "HSE06 against r²SCAN": {"on_each_member's_sign": {"agree": 8, "disagree": 0, "too_close_to_tell": 4}, "on_each_pair's_order": {"agree": 53, "disagree": 0, "too_close_to_tell": 13}, "mean_difference": 0.0833, "mean_absolute_difference_as_percent_of_the_mean_size": 8.3, "mean_absolute_difference_in_changes_between_members_as_percent_of_their_mean_size": 11.2}, "DD-RSH-CAM against r²SCAN": {"on_each_member's_sign": {"agree": 6, "disagree": 0, "too_close_to_tell": 5}, "on_each_pair's_order": {"agree": 36, "disagree": 0, "too_close_to_tell": 19}, "mean_difference": 0.273, "mean_absolute_difference_as_percent_of_the_mean_size": 27.3, "mean_absolute_difference_in_changes_between_members_as_percent_of_their_mean_size": 30.8}}}, {"quantity": "the distance from the guest to its nearest atom at that charge, in Å", "methods_and_checks": ["It is VASP's, in the first supercell, after a search in PBEsol, and wasn't checked against measurement. Each functional relaxes from the last one's structure, and stops once it's predicted to gain under 8 meV more (16 in r²SCAN, after its first step), so distances may be a few hundredths of an Å off its own minimum, or still the last one's."], "members": [{"member": "H", "r²SCAN": 1.9}, {"member": "B", "r²SCAN": 1.51}, {"member": "C", "r²SCAN": 1.88}, {"member": "N", "r²SCAN": 1.82}, {"member": "F", "r²SCAN": 1.95}, {"member": "Si"}, {"member": "P", "note": "It was also given starting structures that our other runs suggested, which other members may have lacked.", "r²SCAN": 2.09}, {"member": "S", "r²SCAN": 2.09}, {"member": "Cl", "r²SCAN": 2.12}, {"member": "As", "note": "It was also given starting structures that our other runs suggested, which other members may have lacked.", "r²SCAN": 2.13}, {"member": "Se", "r²SCAN": 2.14}, {"member": "Br", "note": "It was also given starting structures that our other runs suggested, which other members may have lacked.", "r²SCAN": 2.18}]}]}